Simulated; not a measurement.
{"formula": "Mg2AgSn", "space_group": "P4/mmm", "property": "plasma frequency and Fermi velocity", "method": {"name": "r²SCAN", "program": "The DFT code and BoltzTraP2 26.3.1", "known_error": "In our tests on 28 metals, its plasma frequencies missed the measured ones by 13% in the median and were mostly too high, most of all in the magnets Fe and FeSn, at 1.7 and 2.6 times the measured."}, "notes": ["BoltzTraP2 interpolated the bands from 1470 irreducible k-points. The sums over the Fermi surface are at 300 K, without spin–orbit coupling. The plasma frequency is Drude's, unscreened. All electrons are taken to have one mean free path λ, which isn't calculated. Correlations that make electrons heavier are left out."], "caution": "The crystal's structure or ground state is in some doubt; see the notes after the results.", "values": {"plasma_frequency_eV": 8.48, "rms_fermi_velocity_1e5_m_per_s": 13.2, "resistivity_times_mean_free_path_1e-16_ohm_m2": 9.58, "lowest_plasma_frequency_eV": 8.19, "highest_plasma_frequency_eV": 8.62, "resistivity_times_mean_free_path_along_best_axis_1e-16_ohm_m2": 9.4, "resistivity_times_mean_free_path_along_worst_axis_1e-16_ohm_m2": 9.96}, "structure": {"cell": {"a": 3.314, "c": 7.595}, "sites": [["Mg", "2g", 0, 0, 0.2158], ["Ag", "1c", 0.5, 0.5, 0], ["Sn", "1d", 0.5, 0.5, 0.5]], "relaxed_in": "r²SCAN", "starting_structure": "a calculated one from the Alexandria database"}, "ground_state": {"method": "r²SCAN", "program": "dft", "energy_above_hull_meV_per_atom": 91, "magnetic_order": "none"}, "notes_on_the_results": {"notes": ["The plasma frequency is 8.62 eV in the ab plane and 8.19 along c, with a root mean square of 8.48. On their own k-mesh, these sums have 0.33 states per eV and atom at the Fermi level.", "The resistivity times λ is 9.40 × 10⁻¹⁶ Ω m² in the ab plane and 9.96 along c, with a harmonic mean of 9.58.", "The remaining notes are on the crystal's structure and ground state.", "Learned potentials relaxed some other structures of this formula and put them higher, and DFT didn't calculate them, so one may still be lower."]}, "run_times": {"this_property": ["r²SCAN single point with band energies, 6 runs (4 atoms, 576 k-points): from 10 s (bands at 98 k-points) to 18 s (bands at 320 k-points) on 4 vCPUs (AMD EPYC), summing to 82 s.", "r²SCAN single point with band energies (4 atoms, 576 k-points, bands at 1,470 k-points): 11 s on 16 vCPUs (AMD EPYC).", "BoltzTraP2, band interpolation and Boltzmann transport, 4 runs (4 atoms, 3 bands): from 8 s (98 irreducible k-points) to 28 s (1,470 irreducible k-points) on 4 vCPUs (AMD EPYC), summing to 56 s.", "Together these used 12 vCPU-minutes."]}}